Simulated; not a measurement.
{"formula": "LiMg2RuH7", "space_group": "P6_3/mmc", "property": "point defect", "of": {"defect": "interstitial Ru"}, "method": {"name": "HSE06 supercell at one k-point, with the atoms held where r²SCAN left them after a search in PBEsol, and corrected for its size", "program": "VASP 6.6.1, with our DFT code for the band gap and the permittivities, and pydefect 0.10.1 for the correction"}, "notes": ["Charges from +4 to −4 were calculated, in a supercell of 88 atoms whose images lie 9.4 Å apart. There, at one mean-value k-point, away from Γ, VASP relaxed 24 defect structures with PBEsol, and then, with r²SCAN, the best at each charge that the defect held. A relaxation stops, often at its first step in the second functional, once it is predicted to gain under 4 meV more in the first or 8 meV in the second, and that gain is counted. One that runs out of steps may have up to 50 meV left. The size correction (after Kumagai and Oba) uses a static permittivity of 6 to 22 by axis.", "Where Ru has a partly filled d or f shell, its levels are less sure, since its structures and spins come from semilocal functionals, and a hybrid too can misplace such a shell.", "No charge more positive than +4 was calculated, though it may reach one, so a level may be missing. Each charge's spin was chosen at a k-point that splits degenerate levels, and in PBEsol unless another came close there, so a higher one may be the true one. Only its likeliest places were calculated, so a lower one may have been missed. Only the nearest neighbours are listed, so longer bonds may be left out.", "In such a compound of Ru, HSE06's gap may be too wide as well as too narrow, and the levels' depths err with it.", "The remaining notes are on the crystal's structure and ground state.", "The gap in r²SCAN is typically 20 to 30% too narrow, by our tests."], "caution": "Some of these results are doubtful; see the notes after them.", "values": {"host_band_gap_eV": 4.54, "stable_charges": null, "transition_levels": [{"charges": "+4/+2", "above_valence_band_eV": 1.86, "below_conduction_band_eV": 2.68}, {"charges": "+2/+1", "above_valence_band_eV": 2.72, "below_conduction_band_eV": 1.82}, {"charges": "+1/0", "above_valence_band_eV": 3.34, "below_conduction_band_eV": 1.2}, {"charges": "0/-3", "above_valence_band_eV": null, "below_conduction_band_eV": null}, {"charges": "-3/-4", "above_valence_band_eV": 3.92, "below_conduction_band_eV": 0.62}]}, "structure": {"cell": {"a": 4.676, "c": 10.605}, "sites": [["Li", "2b", 0, 0, 0.25], ["Mg", "4f", "1/3", "2/3", 0.0755], ["Ru", "2a", 0, 0, 0], ["H", "2c", "1/3", "2/3", 0.25], ["H", "12k", 0.1658, 0.3316, 0.5951]], "relaxed_in": "r²SCAN", "starting_structure": "a measured one, of the deuterated compound, from the Crystallography Open Database"}, "ground_state": {"method": "r²SCAN", "program": "our DFT code", "energy_above_hull_meV_per_atom": 0, "magnetic_order": "none"}, "notes_on_the_results": {"notes": ["VASP then ran HSE06 on nine of the defect's structures and on the perfect cell, with the atoms held. Those are the states that were stable in r²SCAN or might become so, with any other spin that lay lowest in PBEsol but that neither of the two could hold, and the hybrid hasn't tested any other charge. The valence-band top is the perfect cell's highest level, moved by r²SCAN's step from its k-point to the true top, and the gap of 4.5 eV is HSE06's by our DFT code.", "The study in r²SCAN has these doubts. The closed shell at a charge of −2 came out unstable beside a stable open one, from whose structure it wasn't started. So a lower form or spin of it may have been missed, and its energy and levels aren't settled. The hybrid ran only on its structures, so a level beside a charge of −2 isn't settled here either.", "As the Fermi level rises through the gap, the defect's charge seems to go from +4 to +2, then +1, then 0, then −3, then −4. (+4/+2) lies 1.86 eV above the valence-band top and 2.68 eV below the conduction-band bottom. It takes more than one electron at once (negative U), and there the charge +3 lies 0.63 eV higher. (+2/+1) lies 2.72 eV above the valence-band top and 1.82 eV below the conduction-band bottom. (+1/0) lies 3.34 eV above the valence-band top and 1.20 eV below the conduction-band bottom. (0/−3) isn't settled, and came out 3.85 eV above the valence-band top and 0.69 eV below the conduction-band bottom. It takes more than one electron at once (negative U), and there the charge −1 lies 0.16 eV higher and −2 lies 0.64 eV higher. (−3/−4) lies 3.92 eV above the valence-band top and 0.62 eV below the conduction-band bottom.", "Counting from the valence-band top, the study from r²SCAN's energies, in the same gap, has (+4/+2) at 1.94 eV; (+2/+1) at 2.79 eV; (+1/0) at 3.31 eV; (0/−3) at 3.81 eV; (−3/−4) at 4.09 eV. Not all of that study's levels are settled.", "At a charge of +2, it has 5 H at 1.59 to 1.80 Å. At a charge of +1, with one unpaired electron and 82% of the atoms' spin on one Ru, it has 5 H at 1.73 to 1.81 Å. At a charge of 0, with two unpaired electrons and 75% of the atoms' spin on one Ru, it has 5 H at 1.73 to 1.88 Å. At a charge of +4, it has 6 H at 1.59 to 1.84 Å, and one H atom has moved 2.2 Å towards it. At a charge of −3, with one unpaired electron and 60% of the atoms' spin on one Ru, it has 5 H at 1.65 to 1.93 Å, and one H atom has moved 1.4 Å towards it."], "on_the_method": {"known_error": "This sort of defect wasn't checked systematically, but donors' levels deeper than 0.1 eV were 0.3 eV from measured ones on average, and anion vacancies' 0.5 eV."}}, "run_times": {"this_property": ["Our DFT code, r²SCAN single point (22 atoms, 75 k-points): 7 s on 4 vCPUs (Intel Xeon).", "Our DFT code, HSE06 single point with band energies (22 atoms, 32 k-points, bands at 1 k-point): 15 s on 16 vCPUs (Intel Xeon).", "Our DFT code, r²SCAN single point with band energies (22 atoms, 108 k-points, bands at 4 k-points): 9 s on 4 vCPUs (Intel Xeon).", "Our DFT code, r²SCAN DFPT Γ-point phonons, permittivity and Born charges with their ground state (22 atoms, 75 k-points, further k-points of its own for the field's response): 27 s on 16 vCPUs (AMD EPYC).", "pydefect, finite-size charge corrections, 38 runs: 2 to 4 s each on 4 vCPUs, summing to 1.9 min.", "Its runs, timed or not, include those on the perfect crystal, and the semilocal search for the defect's structures."]}}